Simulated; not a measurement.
{"formula": "Rb3HgZn2F9", "space_group": "P-3m1", "property": "Bader charges", "method": {"name": "r²SCAN, with Bader's analysis of the density", "program": "our DFT code", "known_error": "In our tests on over 100 crystals, our DFT code's and VASP's mean charges of an element differed by 0.01 e in the median, and by about 0.3 e at most, in perchlorates, where our DFT code's match a calculation with all the electrons."}, "notes": ["A Bader charge is not an oxidation state: in a salt it's usually smaller, and in an alloy it also counts how the atoms share the space.", "Our own script averages the atoms' charges, and gives any maximum of the density on a bond between two like atoms of a non-metal or metalloid to those atoms.", "The values leave out spin–orbit coupling.", "The remaining notes are on the crystal's structure and ground state.", "The gap of a halide in r²SCAN is typically 25 to 35% too narrow, by our tests."], "values": {"mean_charges_e": {"Rb": 0.91, "Hg": 1.31, "Zn": 1.52, "F": -0.78}, "mean_basin_volumes_Å3": {"Rb": 23.2, "Hg": 17.1, "Zn": 8.5, "F": 13.9}}, "structure": {"cell": {"a": 5.98, "c": 7.387}, "sites": [["Rb", "1a", 0, 0, 0], ["Rb", "2d", "1/3", "2/3", 0.3326], ["Hg", "1b", 0, 0, 0.5], ["Zn", "2d", "1/3", "2/3", 0.8488], ["F", "3e", 0.5, 0, 0], ["F", "6i", 0.1768, 0.8232, 0.685]], "relaxed_in": "r²SCAN", "starting_structure": "a calculated one from the Alexandria database"}, "ground_state": {"method": "r²SCAN", "program": "our DFT code", "energy_above_hull_meV_per_atom": 2, "magnetic_order": "none"}, "run_times": {"this_property": ["Our DFT code, r²SCAN single point with Bader charges (15 atoms, 240 k-points): 38 s on 4 vCPUs (Intel Xeon)."]}}